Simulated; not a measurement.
{"formula": "CuMnInSe3", "space_group": "Cm", "property": "band gap", "method": {"name": "HSE06, without phonons or spin–orbit coupling", "program": "dft", "known_error": "In our tests on 44 magnetic insulators of 3d metals, HSE06 missed the measured gap, mostly an edge of absorption, by 0.7 eV on average, and was usually too wide."}, "notes": ["Whether the gap is direct is judged in the zone of the magnetic cell, which is twice as large as the crystal's primitive cell and folds its bands.", "HSE06 can hold up moments and open a false gap in a compound that is really a metal, as many with one d electron or a mixed valence are.", "HSE06 with spin–orbit coupling isn't set up here for magnets.", "Spin–orbit coupling, which is left out, may change this gap.", "The remaining notes are on the crystal's structure and ground state.", "r²SCAN+rVV10 can choose the wrong magnetic order, or give one to a crystal that really has none."], "structure": {"cell": {"a": 13.602, "b": 4.104, "c": 5.775, "beta": 115.13}, "sites": [["Cu", "2a", 0, 0, 0], ["Mn", "2a", 0.3407, 0, 0.3521], ["In", "2a", 0.6657, 0, 0.6893], ["Se", "2a", 0.1631, 0, 0.402], ["Se", "2a", 0.4975, 0, 0.7837], ["Se", "2a", 0.8455, 0, 0.1049]], "relaxed_in": "r²SCAN+rVV10", "starting_structure": "a calculated one, made by putting other elements into a structure from the Materials Project or the Crystallography Open Database and relaxing it with the learned potential PET-OMat"}, "values": {"band_gap_eV": 1.32, "gap_type": "direct", "least_direct_gap_eV": 1.32, "band_gap_with_spin_orbit_eV": null}, "ground_state": {"method": "r²SCAN+rVV10", "program": "dft", "energy_above_hull_meV_per_atom": 24, "band_gap_eV": 0.59, "magnetic_order": "antiferromagnetic"}, "run_times": {"this_property": ["HSE06 single point with band energies (12 atoms, 24 k-points, bands at 4 k-points, spin-polarised): 92 s on 16 vCPUs (AMD EPYC)."]}}